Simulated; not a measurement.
{"formula": "LiUO2(AsO4)", "space_group": "P-1", "property": "electronic permittivity and Born charges", "method": {"name": "HSE06 perturbation theory, with the ions held, on the structure from r²SCAN", "program": "dft", "known_error": "In our tests of HSE06 on 19 crystals without moments, the electronic permittivity was typically 2% from the measured one, and at worst 35% too low, but no tested crystal had Pa or a heavier actinide."}, "notes": ["The indices and the reflectance, at normal incidence, hold well below the gap and above the vibrations, and the polarisability is by Clausius and Mossotti's relation. A single permittivity is a mean over directions, and the single index and the reflectance follow from the mean electronic permittivity. The principal indices are listed lowest first, and the birefringence is their spread.", "Tensors have x along a and y in the plane of a and b, and a Born tensor is that of the atom at its site's listed position, with a row for each direction of the field. An element's sites are numbered in the structure's order.", "The structure's stability wasn't tested in HSE06.", "The values leave out spin–orbit coupling.", "The remaining notes are on the crystal's structure and ground state.", "Where empty 5f levels set the gap, that in r²SCAN can be far narrower than a hybrid functional's, and we haven't tested it against measurement.", "With spin–orbit coupling a gap in r²SCAN is usually too narrow, so it needn't be nearer the real one than the gap without."], "values": {"electronic_permittivity": 2.99, "refractive_index": 1.73, "principal_refractive_indices": [1.678, 1.73, 1.777], "birefringence": 0.1, "reflectance_below_the_gap": 0.071, "electronic_polarisability_Å3_per_formula_unit": 12.4, "electronic_permittivity_tensor": [[2.94, -0.08, -0.03], [-0.08, 2.87, -0.02], [-0.03, -0.02, 3.16]], "born_charges_e": [{"site": "Li", "mean": 1.22, "tensor": [[1.16, -0.01, 0.06], [-0.05, 1.3, -0.11], [0.07, -0.06, 1.19]]}, {"site": "U1", "mean": 5.11, "tensor": [[5.16, -0.18, -0.06], [0.72, 4.61, -0.29], [-0.3, -0.75, 5.56]]}, {"site": "U2", "mean": 5.53, "tensor": [[5.24, -1.0, 0.44], [-0.53, 5.35, -0.22], [0.06, 0.79, 5.99]]}, {"site": "As", "mean": 3.96, "tensor": [[3.9, 0.42, -0.34], [-0.64, 3.55, 0.35], [0.1, -0.09, 4.44]]}, {"site": "O1", "mean": -1.43, "tensor": [[-2.11, 0.04, -1.05], [0.11, -0.71, 0.14], [-1.03, 0.02, -1.46]]}, {"site": "O2", "mean": -1.9, "tensor": [[-2.08, -0.18, 1.11], [0.07, -1.32, -0.14], [1.06, -0.04, -2.3]]}, {"site": "O3", "mean": -1.28, "tensor": [[-0.98, -0.66, 0.13], [-0.61, -2.02, 0.27], [0.16, 0.4, -0.85]]}, {"site": "O4", "mean": -1.93, "tensor": [[-2.31, 0.01, -1.11], [-0.03, -1.1, 0.03], [-1.26, 0.19, -2.38]]}, {"site": "O5", "mean": -1.86, "tensor": [[-1.39, 0.23, 0.2], [0.2, -2.15, 1.02], [0.18, 0.93, -2.04]]}, {"site": "O6", "mean": -2.1, "tensor": [[-1.38, 0.73, 0.8], [0.86, -2.54, -1.32], [0.83, -1.37, -2.38]]}]}, "structure": {"cell": {"a": 5.044, "b": 5.338, "c": 10.11, "alpha": 89.42, "beta": 97.24, "gamma": 104.84}, "sites": [["Li", "2i", 0.0464, 0.4383, 0.7708], ["U", "1a", 0, 0, 0], ["U", "1h", 0.5, 0.5, 0.5], ["As", "2i", 0.4141, 0.0161, 0.7418], ["O", "2i", 0.1803, 0.4964, 0.3972], ["O", "2i", 0.189, 0.8284, 0.8364], ["O", "2i", 0.2302, 0.308, 0.9747], ["O", "2i", 0.2755, 0.8594, 0.1661], ["O", "2i", 0.286, 0.257, 0.6729], ["O", "2i", 0.4587, 0.8285, 0.6195]], "relaxed_in": "r²SCAN", "starting_structure": "a calculated one from the Materials Project"}, "ground_state": {"method": "r²SCAN", "program": "dft", "energy_above_hull_meV_per_atom": 0, "magnetic_order": "none"}, "run_times": {"this_property": ["HSE06 single point (18 atoms, 18 k-points): 71 s on 16 vCPUs (Intel Xeon).", "HSE06 DFPT permittivity and Born charges with their ground state (18 atoms, 18 k-points): 12 min on 16 vCPUs (Intel Xeon).", "Together these used 3.5 vCPU-hours."]}}